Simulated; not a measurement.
{"formula": "YPd2In2", "space_group": "P4/nmm", "property": "optical response and colour of a metal", "method": {"name": "r²SCAN", "program": "dft", "known_error": "In our tests on 21 metals, its reflectance near 633 nm missed the measured one by 4 percentage points in the median, but by 19 to 28 in copper, TiN and AuAl₂, and in an earlier test by 38 in VN."}, "notes": ["The spectrum is that of independent particles, without local fields or spin–orbit coupling. The free electrons' damping isn't calculated, but taken as 0.1 eV. The transitions between bands are smeared by 0.1 eV, and their lifetimes, which would smooth peaks and dips, are left out.", "A reflectance is a flat surface's at normal incidence, and the colour is that of its mirror reflection in daylight. They and ε are means over polarisations. The film is free-standing and has that mean ε, and the sunlight is AM1.5G. The sphere is far smaller than the wavelength, and a value for a range is a mean over photon energy. The dip is the lowest clear local minimum from 390 to 750 nm, and its place is only rough.", "The lowest plasmon is taken as the first energy at which ε₁ rises through zero with an ε₂ under 2, or under 5 if that zero is sharp. The strongest peak of energy loss can lie far higher. Over 8 eV ε₁ often grazes zero, so the plasmon can be many eV wide, and another zero could have counted. Its energy hasn't been tested against measurement."], "caution": "The crystal's structure or ground state is in some doubt; see the notes after the results.", "values": {"unscreened_plasma_energy_of_free_electrons_eV": 4.47, "least_unscreened_plasma_energy_over_polarisations_eV": 2.96, "polarisation_of_plasmon_and_onset": "across c", "lowest_plasmon_eV": 11.63, "interband_onset_eV": null, "reflectance_percent": {"450 nm": 41, "550 nm": 47, "633 nm": 61, "650 nm": 64}, "permittivity_at_633_nm": {"ε1": -6.8, "ε2": 9.1}, "dip_in_reflectance": {"wavelength_nm": 460, "reflectance_percent": 41}, "interband_ε2": {"0.5 eV": 95, "0.75 eV": 49, "1 eV": 36, "1.25 eV": 27, "1.5 eV": 19, "2 eV": 8.8, "3 eV": 10, "5 eV": 5.2}, "plasmonic_quality_−ε1/ε2_at_633_nm": 0.74, "colour_CIELAB": {"L*": 75, "a*": 6, "b*": 8, "C*": 10}, "sunlight_absorbed_by_an_opaque_piece_percent": 37, "daylight_through_a_10_nm_film_percent": 42, "width_of_hyperbolic_range_eV": 0.0, "absorption_of_a_small_sphere_in_water_um2_per_um3": {"400 to 700 nm": 24, "700 to 1350 nm": 4.9}, "mean_interband_ε2_from_800_to_2500_nm": 40}, "structure": {"origin_choice": 2, "cell": {"a": 4.19, "c": 12.166}, "sites": [["Y", "2c", 0.25, 0.25, 0.267], ["Pd", "2a", 0.75, 0.25, 0], ["Pd", "2c", 0.25, 0.25, 0.6503], ["In", "2b", 0.75, 0.25, 0.5], ["In", "2c", 0.25, 0.25, 0.8654]], "relaxed_in": "r²SCAN", "starting_structure": "a guess, made by putting other elements into a known structure and scaling its cell"}, "ground_state": {"method": "r²SCAN", "program": "dft", "energy_above_hull_meV_per_atom": 111, "magnetic_order": "none"}, "notes_on_the_results": {"notes": ["The free electrons' plasma energy is 4.47 eV (5.1 across c and 3.0 along c). The plasmon is given for light polarised across c, where the crystal conducts best. With the transitions between bands, the lowest plasmon lies at 11.63 eV, where that polarisation's ε₁ rises through zero and ε₂, with the free electrons' part, is 1.0.", "Up to 8 eV, the mean ε₂ of the transitions between bands has a local peak of 11 at 3.3 eV. For light polarised across c, the ε₂ of the transitions between bands is already over 1 at 0.3 eV, the lowest energy that is looked at, so no onset is given. A clear window, in which it stays under 1 just above the plasmon, is looked for only where the plasmon lies under 5 eV.", "At 633 nm, depending on the polarisation, it reflects 62% across c and 59% along c, a contrast of 3 points.", "The absorption of a small sphere of it in water has no strong, clear peak between 0.5 and 5 eV, but rises to 91 μm² per μm³ by 5 eV. The sphere's plasmon needs ε₁ near −3.5 and a small ε₂.", "From 2.39 eV to 3.50 eV, ε₁ is negative for one polarisation and positive for another, and that is the widest of several such stretches. But to count as hyperbolic it has to be larger in size than ε₂ in both, and no such range is 0.05 eV wide. Within that stretch it comes nearest at 2.52 eV, where ε is −2.2 + 9.9i across c and 1.7 + 7.4i along c.", "The remaining notes are on the crystal's structure and ground state.", "The crystal's relaxation moved far from the starting structure.", "Another structure of this formula, one from Alexandria in space group P2_1/m, lies 77 meV per atom below the crystal."]}, "run_times": {"this_property": ["r²SCAN single point with independent-particle optics (10 atoms, 288 k-points, 167 bands, k·p interpolation between the k-points): 2.8 min on 4 vCPUs (Intel Xeon)."]}}